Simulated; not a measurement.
{"formula": "CaCr2O4", "space_group": "Cmcm", "property": "magnetic ground state among collinear orders", "method": {"name": "r²SCAN+U (U = 1 eV on Cr)", "program": "dft", "known_error": "On oxides and halides with a U in our tests, it told rightly whether a magnet has a net moment or is an antiferromagnet in 158 of 184, missed measured ordered moments by 0.3 μB on average, and gave an order to 10 of 11 that really have none. Its competing phases and elements may have used any of our builds. Put on one zero, their energies agreed within 0.13 meV per atom in nine of ten, but about one magnetic run in fifty ended in another state."}, "notes": ["The moments are spins alone, and a site's is that within a sphere whose radius is about 0.4 of its atom's shortest bond.", "In our tests on oxides, the gap in r²SCAN with a U missed measured ones by 0.5 eV on average, and was about as often too wide as too narrow."], "caution": "Some of these results are doubtful; see the notes after them.", "values": {"magnetic_order": "antiferromagnetic", "kind_of_order_is_decided_in_this_method": true, "net_moment_μB_per_formula_unit": 0.0, "site_moments_μB": {"Cr": [2.39, -2.39]}, "list_of_orders": [{"order": "the ground state's order (spins opposed in 1/3 of the Cr–Cr pairs at 2.99 Å, none at 3.02 Å, all at 3.59 Å and all at 4.23 Å)", "energy_meV_per_magnetic_atom": -27}, {"order": "spins opposed in all of the Cr–Cr pairs at 2.99 Å, half at 3.02 Å, all at 3.59 Å and none at 4.23 Å", "energy_meV_per_magnetic_atom": -22}, {"order": "spins opposed in 2/3 of the Cr–Cr pairs at 2.99 Å, half at 3.02 Å, all at 3.59 Å and all at 4.23 Å", "energy_meV_per_magnetic_atom": -21}, {"order": "spins opposed in 1/3 of the Cr–Cr pairs at 2.99 Å, none at 3.02 Å, none at 3.59 Å and all at 4.23 Å", "energy_meV_per_magnetic_atom": -19.4}, {"order": "parallel spins", "energy_meV_per_magnetic_atom": 0}]}, "structure": {"cell": {"a": 3, "b": 9.673, "c": 9.951}, "sites": [["Ca", "4c", 0, 0.1125, 0.25], ["Cr", "8f", 0, 0.3662, 0.0684], ["O", "4a", 0, 0, 0], ["O", "4c", 0, 0.4402, 0.25], ["O", "8f", 0, 0.264, 0.6061]], "relaxed_in": "r²SCAN+U (U = 1 eV on Cr)", "starting_structure": "a calculated one from the Alexandria database"}, "ground_state": {"method": "r²SCAN+U", "program": "dft", "energy_above_hull_meV_per_atom": 53}, "notes_on_the_results": {"notes": ["By their coarse meshes of k-points, the list's energies can be several meV off.", "The crystal lies 53 meV per atom above another structure of this formula, a measured one (COD 2002210) in space group Pnma.", "Spins are opposed in all of the Cr–Cr pairs at 2.93 Å and in none at 3.00 Å. The pairs that O bridges at over 140° are Cr–O–Cr at 4.19 Å (180°), all opposed.", "This is the lowest state found from 14 collinear starts. The list's distances and energies, per Cr, are from rougher runs with fewer k-points, on the structure relaxed from parallel spins. With the two compared states relaxed and with the full k-points, this state lies 32 meV per Cr below parallel spins. The list leaves out further states, from −19.3 up."]}}